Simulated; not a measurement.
{"formula": "Cu2ZnSiTe2S2", "space_group": "C2", "property": "refractive index and optical absorption", "method": {"name": "r²SCAN by independent particles, moved to HSE06's gap, without excitons, local fields, phonons or spin–orbit coupling", "program": "dft", "known_error": "In our tests on 54 crystals with direct gaps over 1.2 eV, it missed the refractive index measured below the gap by 3% on average, while Abbe numbers were about a quarter too high, and absorption near the edge was often only half the measured."}, "notes": ["If p, d or f levels of Te form a band edge, spin–orbit coupling mixes them, which can shrink the spread between polarisations.", "The onsets share the error of HSE06's gap. In our tests on 80 compounds of Cu or Ag, HSE06 missed the measured gap by 0.35 eV on average, and was usually too narrow.", "The remaining notes are on the crystal's structure and ground state.", "r²SCAN puts Cu's and Ag's filled d levels too high, so such a compound's gap is typically 0.6 to 1.1 eV too narrow, and can close."], "caution": "Some of these results are doubtful; see the notes after them.", "structure": {"cell": {"a": 12.405, "b": 5.602, "c": 5.575, "beta": 115.35}, "sites": [["Cu", "4c", 0.2496, 0, 0.3062], ["Zn", "2a", 0, 0.4745, 0], ["Si", "2b", 0, 0.0402, 0.5], ["Te", "4c", 0.1335, 0.7689, 0.871], ["S", "4c", 0.1192, 0.245, 0.383]], "relaxed_in": "r²SCAN", "starting_structure": "a calculated one from the Open Quantum Materials Database"}, "values": {"refractive_index_at_long_wavelengths": 2.83, "electronic_permittivity": 8.0, "refractive_index_at_589_nm": 3.22, "refractive_index_at_589_nm_by_polarisation": {"along c": 3.12, "along b": 3.16, "perpendicular to the bc plane": 3.36}, "birefringence_at_long_wavelengths": 0.124, "birefringence_at_589_nm": 0.239, "abbe_number": null, "onset_of_direct_absorption_at_1_per_μm_eV": 1.88, "onset_above_band_gap_eV": 0.1, "onset_of_direct_absorption_at_10_per_μm_eV": 2.66, "direct_absorption_at_589_nm_per_μm": 2.6, "efficiency_of_an_ideal_solar_cell_0.5_μm_thick_by_direct_absorption_percent": 23.6}, "ground_state": {"method": "r²SCAN", "program": "dft", "energy_above_hull_meV_per_atom": 54, "magnetic_order": "none"}, "notes_on_the_results": {"notes": ["Every transition is moved up by 0.68 eV, which makes the least direct gap 1.79 eV, as in HSE06. That is also its band gap.", "The transition across r²SCAN's least direct gap, at Γ, is allowed: its Kane energy 2|p|²/m is 2.36 eV, as a mean over polarisations. That is summed over the 2 transitions within about 0.03 eV of the lowest.", "Some polarisation reaches 1 per μm at 1.82 eV, and at 2.06 eV all of them do, a spread of 0.24 eV. The first polarisation lies along b and the last at 14° from a, 90° apart.", "Up to 9 eV, the mean ε₂, smoothed, has a peak of 11 at 4.3 eV.", "Light of 589 nm lies above the direct gap, so the index there is the real part of a complex one, which we haven't tested and which can change fast with the wavelength. The mean index rises by 0.2279 from 656 to 486 nm, for an Abbe number of 9.7, which doesn't count, since the crystal absorbs at or near those wavelengths.", "Sunlight (AM1.5G) offers 20.1 mA/cm² above the band gap of 1.78 eV, of which a film 500 nm thick on a mirror, with no reflection at its front, absorbs 17.3. With only the radiative loss of a perfect absorber with that gap, a film's efficiency would be 23.6%.", "Spin–orbit coupling, which is left out, narrows the least direct gap by 0.11 eV, and may move the onsets by as much."]}, "run_times": {"this_property": ["HSE06 single point with band energies (8 atoms, 100 k-points, bands at 3 k-points): 24 s on 16 vCPUs (AMD EPYC).", "r²SCAN single point with independent-particle optics, 2 runs (8 atoms, 96 k-points): 24 s (1 k-point for the optics, 13 empty bands) and 5.6 min (34 empty bands) on 4 vCPUs (AMD EPYC).", "Together these used 30 vCPU-minutes."]}}